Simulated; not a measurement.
{"fragment": "MoO2Cl", "formula": "MoO2Cl", "face": "Mo(111)", "about": "Part of a network of reactions for the thermal atomic layer deposition of Mo on itself. The slab was cut from the crystal at rev-vdW-DF2's lattice (a = 3.149 Å), and is 9.7 Å thick, with its lowest 50% of atoms held. In rev-vdW-DF2 its surface energy is 8% above that of the lowest face that was tried, (110). In rev-vdW-DF2's tests of this slab with Cl, CO and an adatom, a finer k-mesh than the energies' moved an energy of adsorption by up to 0.03 eV (1.5%), a wider cell (where the site was the same) by 0.010 eV (0.6%), and more held layers by 0.06 eV (3.7%), where the percentages are of those energies' mean size.", "method": "Plane-wave PAW DFT. rev-vdW-DF2 made the structures and vibrations, from starts that learned potentials proposed, and r²SCAN+rVV10, optB88-vdW and RPBE are single points on those structures. optB88-vdW is close kin to rev-vdW-DF2, so their agreement shows little, and RPBE has no dispersion, so it binds large fragments too weakly. A star marks what is adsorbed. Each fragment is alone in its cell on a clean face, where a film that grows is crowded and rough. Energies are electronic, with no zero-point energy unless they say so. The slab is Mo84, with its lowest 42 atoms held, in a cell of 1.20 nm² by 25 Å, with a dipole correction. Its k-mesh is 2×2 shifted for structures and 3×3 shifted for energies, which are extrapolated from a Gaussian smearing of 0.2 eV. Each energy had a search for lower electronic states. rev-vdW-DF2's also tested for a magnet, and the other methods have spin only where it found one. Free molecules and solids were relaxed in rev-vdW-DF2 too, in cells and meshes of their own, and each method has one cutoff for them and the slab. Atoms count as bonded within 1.22 times the sum of their covalent radii plus 0.1 Å, and hollows of different stacking aren't told apart. Wavenumbers are with the slab held still, so by the reduced mass the stretch of a bond to one of its atoms is too low, by up to about half where that atom is much the lighter.", "search": "The learned potential PET-MAD relaxed 112 starts, which were made by docking it at random sites. It then tried 64 changes to the lowest. Another learned potential relaxed 144 more starts. DFT relaxed 4 of the proposed structures.", "known_errors": ["Against 9 binding energies of H, O and small molecules on Ru, Rh and Ir, derived from measurements, the mean absolute error was 0.33 eV (29% of the mean size) in rev-vdW-DF2, 0.49 (43%) in r²SCAN+rVV10, 0.33 (29%) in optB88-vdW and 0.29 (25%) in RPBE. In rev-vdW-DF2, all of them were too strong. RPBE's error is mostly that of NH₃ and two alkanes, which it binds too weakly or not at all. In rev-vdW-DF2, 7 differences between them of over 0.2 eV (0.61 on average) were 25% off, and 100% had the right sign. So rev-vdW-DF2 missed our pass mark (0.2 eV and 25%, with differences under 50% off and 85% right in sign). Trends between faces are barely tested. No measured case had a halogen, a precursor or a large ligand, or was on Mo or a compound.", "In all 26 whole reactions that were checked against tabulated enthalpies (of metal halides, carbonyls and RuO₄), all four methods put the way from the gaseous precursor to the film too far uphill, by a mean 1.6 to 1.9 eV a molecule (47% to 57% of the mean size). Their spread doesn't show this error, and how it's shared among the steps is unknown.", "A random 75 early fragments were searched again, about three times as hard and from another seed. In rev-vdW-DF2 that found a state over 0.1 eV lower (3% of a mean formation energy) in 6 of them, by at most 0.8 eV. The larger ones among them had had about 50 to 65 starts on PET-MAD, where later ones have 112."], "first_starts_that_became_something_else_on_PET-MAD": {"MoO2* + Cl*": 32, "MoOCl* + O*": 1}, "adsorption_energy_eV": {"reaction": "MoO2Cl(g) → MoO2Cl*", "unpaired_electrons_in_the_gas": 1, "rev-vdW-DF2": -6.96, "r²SCAN+rVV10": -7.48, "optB88-vdW": -6.85, "RPBE": -5.34, "range": "2.14 eV, 32% of their mean size (0.63 eV without RPBE)", "signs": "agree"}, "formation_energy_eV": {"reaction": "Mo(solid) + HCl(g) + 2 H2O(g) → MoO2Cl* + 2.5 H2(g)", "rev-vdW-DF2": -5.18, "r²SCAN+rVV10": -5.54, "optB88-vdW": -5.39, "RPBE": -4.04, "range": "1.50 eV, 30% of their mean size (0.36 eV without RPBE)", "signs": "agree"}, "desorption": {"about": "Whole, by detailed balance with an ideal gas, assuming that every collision sticks with no barrier, on 15 sites a nm². It may react sooner. The adsorbate's atoms vibrate harmonically on a rigid slab, with imaginary modes and those under 50 cm⁻¹ raised to that, which understates the entropy of what is loosely bound.", "°C": [200, 300, 400], "rev-vdW-DF2_zero_point_change_on_adsorbing_eV": 0.03, "free_energy_of_adsorption_at_10_Pa_eV": {"rev-vdW-DF2": [-5.43, -5.12, -4.81], "r²SCAN+rVV10": [-5.95, -5.64, -5.33], "optB88-vdW": [-5.32, -5.01, -4.71], "RPBE": [-3.81, -3.5, -3.19]}, "log10_rate_constant_per_s": {"rev-vdW-DF2": [-54.0, -41.2, -32.3], "r²SCAN+rVV10": [-59.6, -45.8, -36.2], "optB88-vdW": [-52.9, -40.3, -31.5], "RPBE": [-36.8, -27.0, -20.2], "range": [22.8, 18.8, 16.0], "range_without_RPBE": [6.7, 5.5, 4.7]}}, "in_rev-vdW-DF2": {"bonded": "Mo to 7 Mo; Cl to 1 Mo; O to 2 Mo (×2)", "bonds_to_the_slab_Å": {"Mo1–Mo(s)": [2.49, 2.74, 2.83, 2.83, 2.97, 2.97, 3.2], "Cl2–Mo(s)": [2.39], "O3–Mo(s)": [2.02, 2.13], "O4–Mo(s)": [2.02, 2.13]}, "own_bonds_Å": {"Mo1–Cl2": 2.59, "Mo1–O3": 2.0, "Mo1–O4": 2.0}, "bader_charge_e": -1.85, "bader_charges_e": {"Mo1": 0.85, "Cl2": -0.55, "O3": -1.08, "O4": -1.08}, "work_function_eV": {"clean": 4.27, "with_it": 4.61}, "d_band_centre_of_the_bonded_atoms_when_clean_eV": -0.17, "largest_move_of_a_slab_atom_Å": 0.25, "wavenumbers_cm-1": "88 118 149 174 205 278 287 296 422 432 534 545", "poses_and_their_eV_above_it_on_the_structures_mesh": [["Mo to 7 Mo; Cl to 1 Mo; O to 2 Mo (×2)", 0.0], ["Mo to 7 Mo; Cl to 1 Mo; O to 2 Mo; O to 1 Mo", 0.09], ["Mo to 7 Mo; Cl to 1 Mo; O to 1 Mo (×2)", 0.32], ["Mo to 7 Mo; Cl to 2 Mo; O to 2 Mo; O to 1 Mo", 0.47]], "structure_Å": "Mo1 0.00 0.00 0.96; Cl2 -1.38 -1.58 2.47; O3 1.43 -1.37 1.25; O4 -1.56 1.22 1.26; Mo(s) 0.09 0.10 -1.52; Mo(s) -2.46 0.63 -0.59; Mo(s) 1.80 2.07 -0.68; Mo(s) 0.97 -2.34 -0.59; Mo(s) -1.71 -1.98 0.14; Mo(s) -0.70 2.60 0.07; Mo(s) 2.67 -0.30 0.07"}, "run_times": ["a search for a fragment's poses with the learned potential PET-MAD (88 atoms): 877 s on 16 vCPUs (Intel Xeon).", "relaxations with a learned potential, and not DFT (88 atoms): 18 s on one shared H100.", "rev-vdW-DF2 relaxation of a slab, 5 runs (84 to 88 atoms): 71 to 461 s each on 16 vCPUs (AMD EPYC, Intel Xeon).", "rev-vdW-DF2 single point on a slab, with a search for lower electronic states, 4 runs (84 to 88 atoms): 55 to 929 s each on 16 vCPUs (AMD EPYC, Intel Xeon).", "r²SCAN+rVV10 single point on a slab, with a search for lower electronic states, 2 runs (84 to 88 atoms): 183 to 262 s each on 16 vCPUs (AMD EPYC).", "optB88-vdW single point on a slab, with a search for lower electronic states, 2 runs (84 to 88 atoms): 81 to 275 s each on 16 vCPUs (Intel Xeon).", "RPBE single point on a slab, with a search for lower electronic states, 2 runs (84 to 88 atoms): 168 to 217 s each on 16 vCPUs (Intel Xeon).", "rev-vdW-DF2 force constants of an adsorbate by finite differences in the DFT code (88 atoms): 1,657 s on 16 vCPUs (Intel Xeon)."]}